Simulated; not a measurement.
{"formula": "Te", "space_group": "P3_121", "property": "a dopant's or impurity's charge states, levels and formation energy", "of": {"defect": "Cl on Te's site"}, "series": ["Guests on Te's site in Te (P3_121)", "Cl on Te's site in different crystals"], "results": {"r²SCAN+rVV10": {"method": {"name": "r²SCAN+rVV10 supercell at one k-point, searched from several starting structures in PBEsol, corrected for its size, and set against HSE06's band edges, with the energies of the states that are stable or nearly so from a larger supercell of 117 atoms at four k-points", "program": "VASP 6.6.1 for the supercells and the alignment of the band edges, and our DFT code for the host's permittivities, gap in HSE06 and competing phases, with our own scripts for the search, the relaxations and the size correction", "known_error": "As it's run here, 16 levels of single donors were 0.12 eV from measured ones on average, or 39% of their mean depth. It gave no value for 4 more, which may be the harder ones. For impurities of all sorts it missed our pass mark in Ge, since it lacked over a fifth of the levels and it often mistook the change from one guest to another: 29 levels were 24% of the gap off on average, and mostly too high. The tests of the method as it's run here weren't blind: the calculation, and our rules for which values count, were refined after results on those cases had been seen, though nothing was fitted to them. With earlier builds and no larger supercell, a blind test missed our pass mark on 20 donors, whose depths were 0.15 eV from measured ones on average (75% of the mean depth). Formation energies were checked only for 8 interstitial 3d metals in Si, and were 0.43 eV (16%) from measured ones on average, and mostly too low.", "formation_energies": "They are VASP's, all lowered by 0.02 eV, which is our DFT code's difference from it on single points at a charge of +1, each with its own elements. That is because VASP's PAW files here are lighter."}, "values": {"host_band_gap_in_HSE06_eV": 0.61, "stable_charges": [1, 0, -1], "transition_levels": [{"charges": "+1/0", "above_valence_band_eV": 0.4, "below_conduction_band_eV": 0.21}, {"charges": "0/-1", "above_valence_band_eV": 0.46, "below_conduction_band_eV": 0.15}], "formation_energy_with_fermi_level_at_valence_band_top_eV": {"+1": 0.57, "0": 0.97, "-1": 1.43}, "formation_energy_with_fermi_level_in_mid_gap_eV": 0.88, "growth_for_these_energies": {"favours_the_defect": "most", "chemical_potentials_from_elements_at_0_K_eV": {"Cl": -1.2, "Te": 0.0}, "in_equilibrium_with": ["Cl₂ gas at 1000 K and 1 bar"]}, "unpaired_electrons": {"+1": 0, "0": 1, "-1": 0}, "capture_of_a_carrier": {"check_of_the_relaxation_energy": {"method": "r²SCAN+rVV10 in VASP, on its own structures, corrected for each cell's size", "in_the_first_supercell_at_one_k_point_eV": 0.24, "in_117_atoms_with_four_k_points_eV": 0.24, "doubt": "With the atoms held in the first supercell, that method's carrier may be mixed with its band, so that value isn't settled."}, "charge_before": 0, "captures": "hole", "zero_phonon_line_eV": 0.4, "relaxation_energy_eV": null, "mean_phonon_energy_meV": null, "huang_rhys_factor": null, "classical_barrier_to_nonradiative_capture_eV": null, "emission_peak_if_radiative_eV": null, "emission_width_at_300_K_eV": null}}, "bader_charges": {"method": "Bader's partition of r²SCAN+rVV10's density in our DFT code, on VASP's structures and spins, in units of e. They are usually much smaller than formal charges.", "by_the_cell's_charge": {"+1": {"guest": -0.57, "atom_that_it_replaces": 0.02, "nearest_neighbours": [{"element": "Te", "count": 2, "mean_charge": 0.23, "in_the_perfect_crystal": -0.01}]}, "0": {"guest": -0.57, "atom_that_it_replaces": 0.02, "nearest_neighbours": [{"element": "Te", "count": 1, "mean_charge": 0.34, "in_the_perfect_crystal": 0.0}]}, "−1": {"guest": -0.58, "atom_that_it_replaces": 0.02, "nearest_neighbours": [{"element": "Te", "count": 1, "mean_charge": 0.34, "in_the_perfect_crystal": 0.0}]}}}, "second_code": {"method": "Our DFT code repeated the stable states in r²SCAN+rVV10 as single points on VASP's structures and spins, with its own PAW files and its own energies of the elements. It then searched each for a lower electronic state, with the spin free and the atoms held. The structures, the band edges, any change in a larger supercell and any hydrogen-like estimate are taken from the first calculation, so those aren't checked.", "levels_above_valence_band": {"(+1/0)": {"VASP_eV": 0.4, "dft_eV": 0.42, "difference_as_percent_of_the_gap": 2.9}, "(0/−1)": {"VASP_eV": 0.46, "dft_eV": 0.48, "difference_as_percent_of_the_gap": 3.6}}, "formation_energy_from_the_elements_in_mid_gap": {"VASP_eV": -0.3, "dft_eV": -0.32, "difference_as_percent": -5.9}, "search_by_charge": {"+1": "It found no state more than 0.05 eV lower.", "0": "It found no state more than 0.05 eV lower.", "−1": "It found no state more than 0.05 eV lower."}}}, "HSE06": {"method": {"name": "HSE06 supercell at one k-point, with the atoms relaxed from where r²SCAN+rVV10 left them after a search in PBEsol, and corrected for its size, with r²SCAN+rVV10's changes of energy in a larger supercell of 117 atoms at four k-points", "program": "Our DFT code, after the semilocal runs in VASP 6.6.1, with our own scripts for the search, the relaxations and the size correction", "known_error": "As it's run here, 19 levels of single donors were 0.10 eV from measured ones on average, or 32% of their mean depth. It gave no value for 1 more, which may be the harder ones. For impurities of all sorts it missed our pass mark in Ge, since it lacked over a fifth of the levels and it often mistook the change from one guest to another: 30 levels were 24% of the gap off on average, and mostly too high. The tests of the method as it's run here weren't blind: the calculation, and our rules for which values count, were refined after results on those cases had been seen, though nothing was fitted to them. With an earlier build of VASP, no larger supercell and the atoms held, a blind test missed our pass mark on 20 donors, whose depths were 0.13 eV from measured ones on average (59% of the mean depth)."}, "values": {"host_band_gap_eV": 0.61, "stable_charges": [1, 0, -1], "transition_levels": [{"charges": "+1/0", "above_valence_band_eV": 0.39, "below_conduction_band_eV": 0.22}, {"charges": "0/-1", "above_valence_band_eV": 0.47, "below_conduction_band_eV": 0.14}], "capture_of_a_carrier": {"check_of_the_relaxation_energy": {"method": "r²SCAN+rVV10 in VASP, on its own structures, corrected for each cell's size", "in_the_first_supercell_at_one_k_point_eV": 0.24, "in_117_atoms_with_four_k_points_eV": 0.24, "doubt": "With the atoms held in the first supercell, that method's carrier may be mixed with its band, so that value isn't settled."}, "charge_before": 0, "captures": "hole", "zero_phonon_line_eV": 0.39, "relaxation_energy_eV": 0.35, "mean_phonon_energy_meV": null, "huang_rhys_factor": null, "classical_barrier_to_nonradiative_capture_eV": 0.0, "emission_peak_if_radiative_eV": null, "emission_width_at_300_K_eV": null}}, "second_code": {"method": "For a random sample, VASP repeated this study in HSE06 with its own PAW files, from the same structures of r²SCAN's, which it relaxed. It shares the host's gap, the step from the supercell's k-point to the valence-band top, the permittivity and r²SCAN's changes in a larger supercell. It tried only the spins that r²SCAN had, and made no search for a lower state.", "levels_above_valence_band": {"(+1/0)": {"dft_eV": 0.39, "VASP_eV": 0.39, "difference_as_percent_of_the_gap": 0.0}, "(0/−1)": {"dft_eV": 0.47, "VASP_eV": 0.47, "difference_as_percent_of_the_gap": 0.2}}, "formation_energy_from_the_elements_in_mid_gap": {"dft_eV": -0.01, "VASP_eV": 0.02}}}, "DD-RSH-CAM": {"method": {"name": "DD-RSH-CAM supercell at one k-point, with the atoms relaxed from where r²SCAN+rVV10 left them after a search in PBEsol, and corrected for its size, with r²SCAN+rVV10's changes of energy in a larger supercell of 117 atoms at four k-points", "program": "Our DFT code, after the semilocal runs in VASP 6.6.1, with our own scripts for the search, the relaxations and the size correction", "known_error": "As it's run here, 20 levels of single donors were 0.15 eV from measured ones on average, or 50% of their mean depth, and mostly too deep. For impurities of all sorts it missed our pass mark in Ge, since it lacked over a fifth of the levels and it often mistook the change from one guest to another: 30 levels were 23% of the gap off on average, and mostly too high. The tests of the method as it's run here weren't blind: the calculation, and our rules for which values count, were refined after results on those cases had been seen, though nothing was fitted to them. With an earlier build of VASP, no larger supercell and the atoms held, a blind test missed our pass mark on 17 donors, whose depths were 0.19 eV from measured ones on average (79% of the mean depth)."}, "values": {"host_band_gap_eV": 0.41, "stable_charges": [1, 0, -1], "transition_levels": [{"charges": "+1/0", "above_valence_band_eV": 0.28, "below_conduction_band_eV": 0.13}, {"charges": "0/-1", "above_valence_band_eV": 0.31, "below_conduction_band_eV": 0.1}]}, "second_code": {"method": "For a random sample, VASP repeated this study in DD-RSH-CAM with its own PAW files, from the same structures of r²SCAN's, which it relaxed. It shares the host's gap, the step from the supercell's k-point to the valence-band top, the permittivity and r²SCAN's changes in a larger supercell. It tried only the spins that r²SCAN had, and made no search for a lower state.", "levels_above_valence_band": {"(+1/0)": {"dft_eV": 0.28, "VASP_eV": 0.26, "difference_as_percent_of_the_gap": -5.1}, "(0/−1)": {"dft_eV": 0.31, "VASP_eV": 0.32, "difference_as_percent_of_the_gap": 0.7}}}}}, "agreement": "The functionals r²SCAN+rVV10, HSE06 and DD-RSH-CAM agree that this defect can turn positive (a donor level) or negative (an acceptor level), and that it is stable at a charge of +1, 0 and −1. A level counts here however deep it is, and needn't dope the crystal. Of the levels that can be compared, (+1/0) differs most: r²SCAN+rVV10, HSE06 and DD-RSH-CAM put it 66%, 64% and 68% of the way up their gaps, and differ by 4% of the gap. These results aren't independent: the hybrids start from r²SCAN+rVV10's structures and spins, or from each other's, and try no other charge, and r²SCAN+rVV10 takes HSE06's band edges.", "formation_energy_from_the_elements_in_mid_gap": {"about": "The guest comes from its element at 0 K, and any atom that it replaces returns to its own, so no compound limits their chemical potentials. The Fermi level is in the middle of HSE06's gap, and each method has its own lowest charge there. The elements have r²SCAN's structures and magnetic orders in each method, but for weak moments and moves worth under 0.05 eV, and any change that r²SCAN found in a larger supercell is added in each. Unless it's noted otherwise, the r²SCAN and rev-vdW-DF2 values are VASP's, shifted by our DFT code's difference from it on single points in r²SCAN. The HSE06 value comes from the same code and supercells as its levels, with no dispersion forces. The rev-vdW-DF2 value comes from single points in VASP on r²SCAN's structures and spins, at each charge within 0.5 eV of the lowest in r²SCAN. HSE06's and rev-vdW-DF2's formation energies haven't been checked against measurements.", "r²SCAN+rVV10": {"program": "VASP, shifted towards our DFT code", "charge": 1, "energy_eV": -0.32}, "HSE06": {"program": "our DFT code", "charge": 1, "energy_eV": -0.01, "by_charge_with_fermi_level_at_valence_band_top_eV": {"+1": -0.32, "0": 0.07, "−1": 0.54}}, "rev-vdW-DF2": {"program": "VASP, shifted towards our DFT code", "charge": 1, "energy_eV": -0.4}, "agreement": {"on_the_sign": "too near zero to tell", "spread_eV": 0.39, "spread_as_percent_of_the_mean_size": 160}}, "explaining_quantities": {"about": "These are for the first supercell, and the charges that came out stable, except those whose energy is only an estimate. Each functional relaxes from the last one's structure, and stops once it's predicted to gain under 8 meV more (16 in r²SCAN, after its first step), so distances may be a few hundredths of an Å off its own minimum, or still the last one's. One k-point can split bonds that should be equal, by as much as 6% for a soft centre in a narrow gap, and so a splitting of that size doesn't show a real distortion. A guest's move off its site may be false too. Orbitals are Kohn–Sham ones at the supercell's one k-point, which misses the band edges, and count from that functional's own valence-band top with no correction for the cell's charge, so they aren't transition levels. The nearest atoms needn't all be bonded.", "host_band_edges_on_r²SCAN+rVV10's_structure_with_the_mean_potentials_aligned": {"r²SCAN+rVV10": {"valence_band_top_eV": 0.0, "conduction_band_bottom_eV": 0.29}, "HSE06": {"valence_band_top_eV": -0.22, "conduction_band_bottom_eV": 0.39}}, "host_static_permittivity_in_r²SCAN_principal_values": [36.9, 36.9, 52.2], "r²SCAN+rVV10": {"moments_and_shares": "within VASP's atomic spheres", "nearest_atoms_of_the_replaced_atom_Å": {"Te": [2.82, 2.87, 3.46, 3.48, 3.5, 3.5]}, "by_charge": {"+1": {"nearest_atoms_Å": {"Te": [2.73, 3.0, 3.71, 3.73, 3.84, 4.03]}, "guest_off_its_site_Å": 0.69, "largest_move_of_a_host_atom_Å": 0.47, "the_cell's_moment_μB": 0, "highest_filled_orbital": {"eV": -0.33, "percent_on_the_guest": 0}, "lowest_empty_orbital": {"eV": 0.46, "percent_on_the_guest": 5}}, "0": {"nearest_atoms_Å": {"Te": [2.55, 3.41, 3.59, 3.59, 3.66, 4.04]}, "guest_off_its_site_Å": 0.62, "largest_move_of_a_host_atom_Å": 0.35, "the_cell's_moment_μB": 1, "moment_on_the_guest_μB": 0.04, "highest_filled_orbital": {"eV": -0.04, "percent_on_the_guest": 6}, "lowest_empty_orbital": {"eV": 0.37, "percent_on_the_guest": 4}}, "-1": {"nearest_atoms_Å": {"Te": [2.52, 3.48, 3.48, 3.54, 3.7, 4.02]}, "guest_off_its_site_Å": 0.74, "largest_move_of_a_host_atom_Å": 0.37, "the_cell's_moment_μB": 0, "highest_filled_orbital": {"eV": 0.06, "percent_on_the_guest": 5}, "lowest_empty_orbital": {"eV": 0.63, "percent_on_the_guest": 1}}}}, "HSE06": {"moments_and_shares": "Hirshfeld's and Voronoi's, in our DFT code", "nearest_atoms_of_the_replaced_atom_Å": {"Te": [2.79, 2.83]}, "by_charge": {"+1": {"nearest_atoms_Å": {"Te": [2.7, 3.01]}, "guest_off_its_site_Å": 0.72, "largest_move_of_a_host_atom_Å": 0.52, "the_cell's_moment_μB": 0, "highest_filled_orbital": {"eV": -0.36, "percent_on_the_guest": 0}, "lowest_empty_orbital": {"eV": 0.89, "percent_on_the_guest": 5}}, "0": {"nearest_atoms_Å": {"Te": [2.5, 3.4]}, "guest_off_its_site_Å": 0.66, "largest_move_of_a_host_atom_Å": 0.39, "the_cell's_moment_μB": 1, "moment_on_the_guest_μB": 0.04, "highest_filled_orbital": {"eV": -0.05, "percent_on_the_guest": 4}, "lowest_empty_orbital": {"eV": 0.77, "percent_on_the_guest": 4}}, "-1": {"nearest_atoms_Å": {"Te": [2.47, 3.49]}, "guest_off_its_site_Å": 0.81, "largest_move_of_a_host_atom_Å": 0.41, "the_cell's_moment_μB": 0, "highest_filled_orbital": {"eV": 0.13, "percent_on_the_guest": 4}, "lowest_empty_orbital": {"eV": 1.12, "percent_on_the_guest": 1}}}}, "DD-RSH-CAM": {"moments_and_shares": "Hirshfeld's and Voronoi's, in our DFT code", "nearest_atoms_of_the_replaced_atom_Å": {"Te": [2.81, 2.86, 3.47, 3.49, 3.51, 3.51]}, "by_charge": {"+1": {"nearest_atoms_Å": {"Te": [2.71, 3.01, 3.73, 3.76, 3.82, 4.09]}, "guest_off_its_site_Å": 0.71, "largest_move_of_a_host_atom_Å": 0.49, "the_cell's_moment_μB": 0, "highest_filled_orbital": {"eV": -0.35, "percent_on_the_guest": 0}, "lowest_empty_orbital": {"eV": 0.64, "percent_on_the_guest": 5}}, "0": {"nearest_atoms_Å": {"Te": [2.52, 3.41, 3.65, 3.65, 3.68, 4.02]}, "guest_off_its_site_Å": 0.65, "largest_move_of_a_host_atom_Å": 0.37, "the_cell's_moment_μB": 1, "moment_on_the_guest_μB": 0.04, "highest_filled_orbital": {"eV": -0.03, "percent_on_the_guest": 4}, "lowest_empty_orbital": {"eV": 0.5, "percent_on_the_guest": 4}}, "-1": {"nearest_atoms_Å": {"Te": [2.49, 3.5, 3.51, 3.58, 3.72, 4.02]}, "guest_off_its_site_Å": 0.78, "largest_move_of_a_host_atom_Å": 0.39, "the_cell's_moment_μB": 0, "highest_filled_orbital": {"eV": 0.08, "percent_on_the_guest": 4}, "lowest_empty_orbital": {"eV": 0.83, "percent_on_the_guest": 1}}}}}, "structure": {"host": {"relaxed_in": "r²SCAN+rVV10", "relaxed_by": "our DFT code", "cell": {"a": 4.472, "c": 5.946}, "sites": [["Te", "3a", 0.2642, 0, "1/3"]], "starting_structure": "a measured one from the Crystallography Open Database"}, "defect_in_r²SCAN+rVV10": {"supercell_vectors_Å": [[-13.417, 0.0, 0.0], [-6.708, -11.619, 0.0], [-6.708, 3.873, 11.891]], "the_16_nearest_atoms_from_the_guest_by_charge_Å": {"+1": [["Te", -1.37, 1.17, 2.05], ["Te", -1.44, -1.3, -2.28], ["Te", 1.2, -2.93, 1.93], ["Te", 1.19, 2.87, -2.07], ["Te", -3.84, -0.02, -0.06], ["Te", 3.43, 0.98, 1.87], ["Te", 3.36, -1.05, -1.98], ["Te", -1.53, 3.84, -0.1], ["Te", -1.2, -1.03, 3.87], ["Te", -1.54, -3.89, -0.04], ["Te", -1.15, 0.92, -4.04], ["Te", -3.34, -2.83, 1.89], ["Te", -3.34, 2.75, -2.06], ["Te", 2.96, 3.91, -0.07], ["Te", 1.14, 2.82, 3.86], ["Te", 2.94, -3.96, -0.03]], "0": [["Te", -1.61, 0.93, 1.75], ["Te", -1.58, -1.52, -2.61], ["Te", 3.16, 0.72, 1.53], ["Te", 0.8, 2.54, -2.41], ["Te", 0.82, -3.2, 1.57], ["Te", 3.02, -1.33, -2.33], ["Te", -1.49, -1.26, 3.55], ["Te", -1.87, 3.59, -0.44], ["Te", -4.05, -0.29, -0.42], ["Te", 0.81, 2.53, 3.54], ["Te", 2.6, 3.62, -0.43], ["Te", -1.93, -4.16, -0.44], ["Te", -1.45, 0.63, -4.38], ["Te", 3.07, -1.35, 3.54], ["Te", 4.92, -0.29, -0.4], ["Te", 2.58, -4.21, -0.38]], "-1": [["Te", -1.74, 0.79, 1.64], ["Te", -1.59, -1.69, -2.59], ["Te", 3.13, 0.59, 1.4], ["Te", 0.62, 2.34, -2.57], ["Te", 0.69, -3.33, 1.45], ["Te", -2.01, 3.44, -0.57], ["Te", -1.63, -1.41, 3.44], ["Te", 2.89, -1.5, -2.48], ["Te", -4.09, -0.46, -0.57], ["Te", 0.7, 2.37, 3.41], ["Te", 2.44, 3.47, -0.58], ["Te", 0.7, 4.46, 1.39], ["Te", -1.57, 0.46, -4.45], ["Te", 2.96, -1.49, 3.41], ["Te", -2.04, -4.26, -0.6], ["Te", 4.85, -0.45, -0.54]]}}}, "notes": {"on all the methods": ["Charges from +1 to −1 were calculated, in a supercell of 54 atoms whose images lie 13.4 Å apart. There, at one mean-value k-point, away from Γ, VASP relaxed 37 defect structures with PBEsol, and then, with r²SCAN+rVV10, the best at each charge that the defect held. A relaxation stops, often at its first step in the second functional, once it is predicted to gain under 4 meV more in the first or 8 meV in the second (16 after its first step), and that gain is counted. One that runs out of steps may have up to 50 meV left. The size correction (after Kumagai and Oba) uses a static permittivity of 37 to 52 by axis. Across a direct gap of only 0.37 eV that permittivity may be too large, and so the correction too small. It may also be unconverged. Of the structures in PBEsol, 20 began from random distortions, at charges of +1, 0 and −1. Where PBEsol left other forms near the best there, the lowest few were relaxed in r²SCAN+rVV10 too. Last, four in PBEsol began from the best structure of a nearby charge. That stage found no clearly lower state that is counted. Since the first supercell's size can decide between close structures, three more of them, at charges of +1 and −1, were relaxed in r²SCAN+rVV10 in a larger one too. No clearly lower state came of that.", "Only the nearest neighbours are listed, so longer bonds may be left out.", "Every value leaves out spin–orbit coupling, which in r²SCAN+rVV10 narrows the host's gap by 0.18 eV (56%).", "The host was relaxed with its symmetry kept. On a coarser k-mesh that both codes took, VASP's gap with the supercell's PAW files differs from our DFT code's in HSE06 by −0.056 eV (−9.1%), and in DD-RSH-CAM by −0.037 eV (−9.0%). The conduction-band bottom is set by our DFT code's gap, so depths below it from VASP's cells would change by as much against VASP's own.", "DD-RSH-CAM's share of exact exchange comes from the electronic permittivity in r²SCAN, and wasn't made self-consistent. Fitted to the screening in the random-phase approximation on r²SCAN's bands, its inverse range is 1.17 Å⁻¹.", "Spin–orbit coupling closes the host's gap in r²SCAN, or nearly does, and may invert its bands, so that gap's change may understate how far the edges move.", "The search can still miss a lower structure. In 91 settled defects of a random sample, twelve further random starting structures at each charge that they held lowered the least energy at some Fermi level by over 0.1 eV in 11, in r²SCAN's first supercell. The median of those falls was 0.4 eV (17% of the gap), and the largest 1.9 eV. Counting unstable charges too, 27 of 424 states fell by over 0.1 eV. This record's values include no such further random structures.", "To scale any error here, 0.1 eV is 16% of this crystal's gap in HSE06. The tests and other runs of ours that the methods' notes cite mostly used earlier builds of the programs."], "on r²SCAN+rVV10": ["Aligned by the mean electrostatic potential, HSE06's valence-band top lies 0.22 eV below r²SCAN+rVV10's, and its conduction-band bottom 0.10 eV above r²SCAN+rVV10's, whose gap is 0.29 eV with the supercell's settings. Unless it is said below, a deep level stays put while those edges move, so its depth changes by that edge's shift.", "With r²SCAN+rVV10, VASP also relaxed the states that are stable or nearly so in a larger supercell, of 117 atoms whose images lie 17.2 Å apart, and corrected them likewise. That changed their energies by −0.11 eV at +1, −0.08 eV at 0 and −0.07 eV at −1. In that cell they and the perfect crystal were last relaxed with four k-points in place of one, which by itself changed their energies by up to 0.01 eV. The results include those changes, while the structures and the relaxation that follows a capture are the first cell's. Any other charge takes the change of the nearest one that was repeated. Counting from the valence-band top, the first cell alone gave (+1/0) at 0.37 eV; (0/−1) at 0.45 eV. A still larger cell might move the formation energy by up to as much again, either way.", "At a charge of +1, it has 2 Te at 2.73 to 3.00 Å, where Te had 2 Te at 2.85 Å, and lies 0.7 Å off the site. At a charge of 0, with one unpaired electron and 41% of the atoms' spin on one Te, it has 1 Te at 2.55 Å, where Te had 2 Te at 2.85 Å (of which 1 Te is now 3.41 Å away), and lies 0.6 Å off the site. At a charge of −1, it has 1 Te at 2.52 Å, where Te had 2 Te at 2.85 Å (of which 1 Te is now 3.48 Å away), and lies 0.7 Å off the site.", "At a charge of 0 the defect can capture a hole from the valence-band top, which frees 0.40 eV. The atoms then move, by 6.4 amu^½ Å in mass-weighted distance. Any error in HSE06's gap passes into these energies. With the atoms held, the captured hole's level lies near its band as the supercell's own run has that, which needn't be at the edge from which these energies count. So it may be mixed with that band's states, which would weaken the forces, and the relaxation energy, the phonons' energy, the Huang–Rhys factor, the barrier and any emission aren't settled. In our tests of an earlier version of this method in GaN, emission peaks were 0.15 to 0.9 eV too low, or 4 to 26% of its gap.", "Cl₂ is taken as no richer than at 1000 K and 1 bar, and all else is at 0 K.", "The charge 0 is stable by only 0.03 eV, which is within this method's error, so it may not be stable at all.", "The chemical potentials rest on energies at 0 K in r²SCAN+rVV10, by our DFT code, of the elements, the host and any competing phases, each relaxed within its symmetry and searched for lower magnetic states in small cells. Those phases were picked from lists of known and predicted crystals by earlier calculations and learned potentials' estimates, so one may have been missed. Unmeasured cells that seem to be only the host with a little of the guest weren't counted."], "on HSE06": ["Our DFT code then relaxed the perfect cell and three of the defect's structures in HSE06, on the same lattice but without dispersion forces. The perfect cell's atoms moved by up to 0.03 Å, which gained 0.23 eV, and the defect's structures were given the same moves beforehand. The valence-band top and the gap of 0.61 eV are HSE06's by our DFT code for the crystal's own cell, whose atoms were relaxed likewise, but on a k-mesh and with its symmetry kept. That hardly changed the gap.", "At each structure's end our DFT code searched for a lower electronic state, with the net spin free. The atoms were held in that search, so it can miss a state that is lower only once they have moved. For the states that count it found none more than 0.03 eV lower.", "With r²SCAN+rVV10, VASP also relaxed the states that are stable or nearly so in a larger supercell, of 117 atoms whose images lie 17.2 Å apart, and corrected them likewise. That changed their energies by −0.11 eV at +1, −0.08 eV at 0 and −0.07 eV at −1. In that cell they and the perfect crystal were last relaxed with four k-points in place of one, which by itself changed their energies by up to 0.01 eV. HSE06 wasn't run in that cell, and its energies at those charges are given the same changes. Any other charge takes the change of the nearest one that was repeated.", "As the Fermi level rises through the gap, the defect's charge goes from +1 to 0, then −1. (+1/0) lies 0.39 eV above the valence-band top and 0.22 eV below the conduction-band bottom. (0/−1) lies 0.47 eV above the valence-band top and 0.14 eV below the conduction-band bottom.", "Counting from the valence-band top, the study from r²SCAN+rVV10's energies, in the same gap, has (+1/0) at 0.40 eV; (0/−1) at 0.46 eV.", "At a charge of +1, it has 2 Te at 2.70 to 3.01 Å, where Te had 2 Te at 2.81 Å, and lies 0.7 Å off the site. At a charge of 0, with one unpaired electron and 48% of the atoms' spin on one Te, it has 1 Te at 2.50 Å, where Te had 2 Te at 2.81 Å (of which 1 Te is now 3.40 Å away), and lies 0.7 Å off the site. At a charge of −1, it has 1 Te at 2.47 Å, where Te had 2 Te at 2.81 Å (of which 1 Te is now 3.51 Å away), and lies 0.8 Å off the site.", "The defect's own relaxation in HSE06 gained 0.05 eV at +1, 0.04 eV at 0 and 0.07 eV at −1.", "At a charge of 0 the defect can capture a hole from the valence-band top, which frees 0.39 eV. The atoms then move, by 6.9 amu^½ Å in mass-weighted distance, and give 0.35 eV to phonons, so the emission peaks at 0.04 eV. Of that relaxation, 0.04 eV is the correction for the cell's size. The motion and its forces are only those within the cell. The two states' parabolas cross 0.00 eV up, which is the classical barrier to capture without light. Any error in HSE06's gap passes into these energies. With the atoms held, the captured hole's level lies near its band as the supercell's own run has that, which needn't be at the edge from which these energies count. So it may be mixed with that band's states, which would weaken the forces, and the phonons' energy, the Huang–Rhys factor and any emission's width aren't settled. By these energies so much of what the capture frees goes to phonons that it would hardly give light, so its peak is only for information. This hybrid's light, as it's calculated here, wasn't checked against measurement.", "The charge 0 is stable by only 0.04 eV, which is within this method's error, so it may not be stable at all."], "on DD-RSH-CAM": ["Our DFT code then relaxed the perfect cell and three of the defect's structures in DD-RSH-CAM, on the same lattice but without dispersion forces. The perfect cell's atoms moved by up to 0.01 Å, which gained 0.02 eV, and the defect's structures were given the same moves beforehand. The valence-band top and the gap of 0.41 eV are DD-RSH-CAM's by our DFT code for the crystal's own cell, whose atoms were relaxed likewise, but on a k-mesh and with its symmetry kept. That hardly changed the gap. DD-RSH-CAM's share of exact exchange falls from 100% at short range to 3% at long range, which is the inverse of the crystal's electronic permittivity, and is half way between at 0.4 Å.", "At each structure's end our DFT code searched for a lower electronic state, with the net spin free. The atoms were held in that search, so it can miss a state that is lower only once they have moved. For the states that count it found none more than 0.03 eV lower.", "With r²SCAN+rVV10, VASP also relaxed the states that are stable or nearly so in a larger supercell, of 117 atoms whose images lie 17.2 Å apart, and corrected them likewise. That changed their energies by −0.11 eV at +1, −0.08 eV at 0 and −0.07 eV at −1. In that cell they and the perfect crystal were last relaxed with four k-points in place of one, which by itself changed their energies by up to 0.01 eV. DD-RSH-CAM wasn't run in that cell, and its energies at those charges are given the same changes. Any other charge takes the change of the nearest one that was repeated.", "As the Fermi level rises through the gap, the defect's charge goes from +1 to 0, then −1. (+1/0) lies 0.28 eV above the valence-band top and 0.13 eV below the conduction-band bottom. (0/−1) lies 0.31 eV above the valence-band top and 0.10 eV below the conduction-band bottom.", "Counting from the valence-band top, the study from r²SCAN+rVV10's energies, in HSE06's gap of 0.6 eV, has (+1/0) at 0.40 eV; (0/−1) at 0.46 eV. That puts (+1/0) 0.21 eV and (0/−1) 0.15 eV below HSE06's conduction-band bottom.", "At a charge of +1, it has 2 Te at 2.71 to 3.01 Å, where Te had 2 Te at 2.84 Å, and lies 0.7 Å off the site. At a charge of 0, with one unpaired electron and 43% of the atoms' spin on one Te, it has 1 Te at 2.52 Å, where Te had 2 Te at 2.84 Å (of which 1 Te is now 3.41 Å away), and lies 0.7 Å off the site. At a charge of −1, it has 1 Te at 2.49 Å, where Te had 2 Te at 2.84 Å (of which 1 Te is now 3.51 Å away), and lies 0.8 Å off the site.", "The defect's own relaxation in DD-RSH-CAM gained 0.03 eV at +1, 0.02 eV at 0 and 0.04 eV at −1.", "The charge 0 is stable by only 0.01 eV, which is within this method's error, so it may not be stable at all. The level (0/−1) lies so near the conduction-band bottom that the charge −1 may not be stable."]}, "run_times": ["HSE06 single point, with a search for lower states, in our DFT code, 2 runs (54 atoms): 190 to 1,015 s each on 8 vCPUs (AMD EPYC, Intel Xeon).", "HSE06 relaxation, with a search for lower states, in our DFT code, 4 runs (54 atoms): 708 to 1,188 s each on 8 vCPUs (AMD EPYC, Intel Xeon).", "HSE06 band edges of the host in our DFT code, 2 runs (3 atoms): 19 to 44 s each on 16 vCPUs (Intel Xeon).", "HSE06 relaxation of the host's own cell in our DFT code (3 atoms): 12 s on 8 vCPUs (AMD EPYC).", "DD-RSH-CAM single point, with a search for lower states, in our DFT code (54 atoms): 1,090 s on 8 vCPUs (Intel Xeon).", "DD-RSH-CAM relaxation, with a search for lower states, in our DFT code, 4 runs (54 atoms): 852 to 1,400 s each on 8 vCPUs (AMD EPYC, Intel Xeon).", "DD-RSH-CAM band edges of the host in our DFT code, 2 runs (3 atoms): 25 to 113 s each on 16 vCPUs (Intel Xeon).", "DD-RSH-CAM relaxation of the host's own cell in our DFT code (3 atoms): 31 s on 8 vCPUs (Intel Xeon).", "HSE06 single point of a reference in our DFT code, 2 runs (2 to 3 atoms): 5 to 32 s each on 8 vCPUs (AMD EPYC).", "r²SCAN+rVV10 single point, with a search for lower states, in our DFT code, 4 runs (54 atoms): 299 to 359 s each on 8 vCPUs (Intel Xeon).", "r²SCAN+rVV10 single point of a reference in our DFT code, 2 runs (2 to 3 atoms): 5 to 9 s each on 8 vCPUs (Intel Xeon)."]}